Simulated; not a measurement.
{"formula": "Ir2GeAs", "space_group": "Pmc2_1", "property": "orbital make-up of the electronic states", "method": {"name": "r²SCAN, with Löwdin's projections of the states", "program": "our DFT code", "known_error": "In our tests on 61 crystals, our DFT code and VASP agreed within 0.05 eV on a centre and 1 point on a share nine times in ten, but another choice of orbitals often changes a share by 10 to 60% of itself, and typically moves a centre by 0.1 eV, or by 0.3 for an early metal's d and 0.7 for a metal's p."}, "notes": ["Our DFT code projects the states on free atoms' orbitals, made orthogonal by Löwdin's method, and our own script averages over energy, so counts and shares are approximate.", "A shell's centre is the mean energy of the middle 80% of its filled states, over all its element's atoms, and its marks are the means around their 10% and 90% points. Its count includes its share of the bonds, so a formally empty shell has one too.", "Energies are from the Fermi level, and states are counted down to −12 eV, or −17 for Ge 4s, Ge 4p, As 4s and As 4p. A shell may have gaps between its marks, so its centre is a mean and needn't be a level. Weight in a distant band can pull a mark far out, and the centre too.", "Densities of states are of both spins, and are converged to about 5%, except beside narrow peaks and in dips. Those at the Fermi level are averaged over about 0.1 eV, so beside a steep edge they take in its tail.", "The rest of the states lies in shells that aren't named, such as most elements' outer s, or in no orbital, as between the atoms. Most metals' empty p shells aren't projected on, so their neighbours' counts and shares take in part of that weight.", "These states are calculated without spin–orbit coupling, which would split Ir 5d."], "values": {"filled_shells": {"Ir 5d": {"electrons_per_atom": 8.0, "centre_eV": -3.31, "lower_mark_eV": -6.1, "upper_mark_eV": -1.1}, "Ge 4s": {"electrons_per_atom": 1.4, "centre_eV": -9.65, "lower_mark_eV": -11.3, "upper_mark_eV": -4.2}, "Ge 4p": {"electrons_per_atom": 2.7, "centre_eV": -4.58, "lower_mark_eV": -8.3, "upper_mark_eV": -1.4}, "As 4s": {"electrons_per_atom": 1.6, "centre_eV": -12.52, "lower_mark_eV": -13.8, "upper_mark_eV": -6.7}, "As 4p": {"electrons_per_atom": 3.3, "centre_eV": -5.27, "lower_mark_eV": -7.9, "upper_mark_eV": -2.0}}, "states_at_the_fermi_level_per_eV_per_atom": 0.16, "mean_states_per_eV_per_atom_in_ranges_from_the_fermi_level": {"−1.5 to 0 eV": 0.56, "−0.3 to 0 eV": 0.18, "0 to 0.3 eV": 0.16, "0 to 1.5 eV": 0.3}, "shares_at_the_fermi_level_percent": {"Ir 5d": 57, "Ge 4p": 15, "As 4p": 14, "As 4s": 4, "Ge 4s": 3, "the rest": 7}, "states_at_the_fermi_level_per_eV_per_atom_of_its_element": {"Ir 5d": 0.19, "Ge 4s": 0.02, "Ge 4p": 0.095, "As 4s": 0.027, "As 4p": 0.093}}, "structure": {"cell": {"a": 3.683, "b": 6.147, "c": 5.565}, "sites": [["Ir", "2a", 0, 0.0432, 0], ["Ir", "2b", 0.5, 0.4492, 0.02], ["Ge", "2a", 0, 0.3412, 0.708], ["As", "2b", 0.5, 0.1692, 0.3294]], "relaxed_in": "r²SCAN", "starting_structure": "a calculated one from the Open Quantum Materials Database"}, "ground_state": {"method": "r²SCAN", "program": "our DFT code", "energy_above_hull_meV_per_atom": 45, "magnetic_order": "none"}, "notes_on_the_results": {"notes": ["Within 1.5 eV of the Fermi level the density of states, per eV and atom and averaged over about 0.1 eV, is highest (1.08) at the lower end of that range. Within 1.5 eV of the Fermi level it is lowest (0.16) at +0.25 eV."]}, "run_times": {"this_property": ["Our DFT code, r²SCAN single point with density of states (8 atoms, 420 k-points, 2,376-point k-mesh for the density of states): 60 s on 16 vCPUs (Intel Xeon)."]}}